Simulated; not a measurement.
{"formula": "Tl2Co(SO4)2·6H2O", "space_group": "P2_1/c", "property": "a calculation that gave no result", "of": {"calculation": "Bader's analysis"}, "method": {"name": "Bader's analysis, for the crystal as relaxed in r²SCAN+U (U = 2.3 eV on Co)", "program": "dft"}, "notes": ["The remaining notes are on the crystal's structure and ground state.", "In our tests on oxides, the gap in r²SCAN with a U missed measured ones by 0.5 eV on average, and was about as often too wide as too narrow.", "r²SCAN+U can choose the wrong magnetic order, or give one to a crystal that really has none."], "caution": "The crystal's structure or ground state is in some doubt; see the notes after the results.", "structure": {"cell": {"a": 6.241, "b": 12.303, "c": 9.154, "beta": 106.01}, "sites": [["Tl", "4e", 0.3498, 0.1506, 0.6339], ["Co", "2a", 0, 0, 0], ["H", "4e", -0.0014, 0.1892, 0.8526], ["H", "4e", 0.0686, 0.5986, 0.7721], ["H", "4e", 0.0946, 0.1214, 0.2528], ["H", "4e", 0.323, 0.0908, 0.2179], ["H", "4e", 0.3254, 0.644, 0.5262], ["H", "4e", 0.3392, 0.5592, 0.4023], ["S", "4e", 0.2666, 0.6343, 0.0923], ["O", "4e", 0.0317, 0.1142, 0.8294], ["O", "4e", 0.0529, 0.6729, 0.1165], ["O", "4e", 0.1655, 0.1088, 0.1714], ["O", "4e", 0.2245, 0.5678, 0.9529], ["O", "4e", 0.3004, 0.5669, 0.4985], ["O", "4e", 0.3881, 0.5662, 0.2238], ["O", "4e", 0.4088, 0.729, 0.0819]], "relaxed_in": "r²SCAN+U (U = 2.3 eV on Co)", "starting_structure": "a calculated one from the Materials Project"}, "ground_state": {"method": "r²SCAN+U", "program": "dft", "energy_above_hull_meV_per_atom": 0, "magnetic_order": "ferromagnetic", "kind_of_order_is_decided_in_this_method": false}, "notes_on_the_results": {"notes": ["The DFT code has no result, since this run didn't finish.", "The remaining notes are on the crystal's structure and ground state.", "The magnetic order is undecided, since the lowest states are too close to rank with confidence."]}, "run_times": {"this_calculation": ["r²SCAN+U single point with Bader charges, stopped by an error, 3 runs (62 atoms, 63 k-points, spin-polarised): 5.7 to 9.9 min each on 16 vCPUs (AMD EPYC), summing to 22 min."]}}